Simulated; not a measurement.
{"formula": "Ba(ClO3)2", "space_group": "Fdd2", "property": "effective masses", "method": {"name": "r²SCAN without spin–orbit coupling or phonons, as the bare bands' conductivity masses, averaged over each edge's carriers at 300 K", "program": "The DFT code and BoltzTraP2 26.3.1"}, "notes": ["A carrier's mass is the harmonic mean over directions.", "The distance to the next band is the least at one k-point, among the states within 0.1 eV of the edge.", "Coordinates of k are in the reciprocal axes of the conventional cell.", "The remaining notes are on the crystal's structure and ground state.", "The gap in r²SCAN is typically 20 to 30% too narrow, by our tests."], "caution": "Some of these results are doubtful; see the notes after them.", "structure": {"cell": {"a": 11.821, "b": 13.448, "c": 7.692}, "sites": [["Ba", "8a", 0, 0, 0], ["Cl", "16b", 0.0504, 0.2304, 0.6898], ["O", "16b", 0.0224, 0.3575, 0.2329], ["O", "16b", 0.0331, 0.1922, 0.1303], ["O", "16b", 0.1194, 0.2032, 0.5374]], "relaxed_in": "r²SCAN", "starting_structure": "a calculated one from the Materials Project"}, "values": {"electron_mass_mₑ": 3.2, "electron_masses_by_direction_mₑ": {"along a": 1.9, "along c": 4.1, "along b": 6.4}, "electron_density_of_states_mass_mₑ": 5.3, "effective_density_of_conduction_states_at_300_K_per_cm3": 3e+20, "conduction_bottom_at": "zone-boundary point k = (1, 0, 0)", "distance_to_the_next_conduction_band_eV": 0.0, "hole_mass_mₑ": 13, "hole_masses_by_direction_mₑ": {"along a": 9.3, "along b": 16, "along c": 18}, "hole_density_of_states_mass_mₑ": 12, "effective_density_of_valence_states_at_300_K_per_cm3": 1.1e+21, "valence_top_at": "Γ", "distance_to_the_next_valence_band_eV": 0.0}, "ground_state": {"method": "r²SCAN", "program": "dft", "energy_above_hull_meV_per_atom": 131, "magnetic_order": "none"}, "notes_on_the_results": {"notes": ["Two bands meet at the conduction bottom."], "on_the_method": {"known_error": "We have no test on bands as narrow as its electrons' and holes', whose masses depend strongly on the functional, and whose real carriers often hop as small polarons."}}, "run_times": {"this_property": ["r²SCAN single point with band energies, 5 runs (18 atoms, 32 k-points): from 11 s (bands at 40 k-points) to 63 s (bands at 320 k-points) on 16 vCPUs, summing to 2.4 min.", "r²SCAN single point with band energies (18 atoms, 32 k-points, bands at 1 k-point): 12 s on 4 vCPUs (AMD EPYC).", "BoltzTraP2, band interpolation and Boltzmann transport (18 atoms, 9 bands, 330 irreducible k-points): 7 s on 4 vCPUs (AMD EPYC).", "Together these used 40 vCPU-minutes."]}}